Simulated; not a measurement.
{"formula": "Y2Co(SO4)2(TeO3)2", "space_group": "P-1", "property": "electric field gradients and quadrupole couplings", "method": {"name": "r²SCAN+U (U = 2.3 eV on Co)", "program": "dft", "known_error": "In our tests on 74 crystals, none a known magnet or with a U, 83 quadrupole couplings lay typically 10% from the measured ones, but small ones can be far off, and in four salts with nearly degenerate d orbitals Fe's Mössbauer splittings were mostly 1.6 to 3 times too large."}, "notes": ["The gradients are for atoms at rest. Vzz is the tensor's principal value of largest size. A coupling is the size of eQVzz/h, for the isotope's tabulated quadrupole moment Q (Stone, IAEA, INDC(NDS)-0833, 2021). A site's number counts its element's sites in the structure's order.", "Spin–orbit coupling is left out, which can move the gradients at and beside Te. In our tests it moved some heavy elements' by next to nothing, and Bi's in Bi₂Se₃ by over half.", "The gradients are those of the magnetic state, whose order, uneven filling of the orbitals or slight distortion can give a site a gradient or an asymmetry that the structure's symmetry forbids. Where it makes a site's atoms differ, the largest is given. An NQR line leaves out the hyperfine field of that order, which would split it.", "The remaining notes are on the crystal's structure and ground state.", "In our tests on oxides, the gap in r²SCAN with a U missed measured ones by 0.5 eV on average, and was about as often too wide as too narrow.", "r²SCAN+U can choose the wrong magnetic order, or give one to a crystal that really has none."], "caution": "Some of these results are doubtful; see the notes after them.", "values": {"sites": {"Y": {"Vzz_1e21_V_per_m2": -2.6, "asymmetry": 0.85}, "Co": {"Vzz_1e21_V_per_m2": 10.4, "asymmetry": 0.39, "Vzz_axis": "at 66° to its shortest bond (to O)", "isotope": "59Co", "quadrupole_coupling_size_MHz": 106, "highest_NQR_line_MHz": 22.4}, "Te": {"Vzz_1e21_V_per_m2": -49.1, "asymmetry": 0.12}, "S": {"Vzz_1e21_V_per_m2": 1.8, "asymmetry": 0.66, "isotope": "33S", "quadrupole_coupling_size_MHz": 3.02, "highest_NQR_line_MHz": 1.62}, "O1": {"Vzz_1e21_V_per_m2": 12.7, "asymmetry": 0.14, "isotope": "17O", "quadrupole_coupling_size_MHz": 7.89, "highest_NQR_line_MHz": 2.36}, "O2": {"Vzz_1e21_V_per_m2": 13.6, "asymmetry": 0.14, "isotope": "17O", "quadrupole_coupling_size_MHz": 8.45, "highest_NQR_line_MHz": 2.52}, "O3": {"Vzz_1e21_V_per_m2": 13.1, "asymmetry": 0.2, "isotope": "17O", "quadrupole_coupling_size_MHz": 8.11, "highest_NQR_line_MHz": 2.41}, "O4": {"Vzz_1e21_V_per_m2": 9.98, "asymmetry": 0.07, "isotope": "17O", "quadrupole_coupling_size_MHz": 6.18, "highest_NQR_line_MHz": 1.85}, "O5": {"Vzz_1e21_V_per_m2": 10.3, "asymmetry": 0.22, "isotope": "17O", "quadrupole_coupling_size_MHz": 6.36, "highest_NQR_line_MHz": 1.89}, "O6": {"Vzz_1e21_V_per_m2": 9.82, "asymmetry": 0.55, "isotope": "17O", "quadrupole_coupling_size_MHz": 6.08, "highest_NQR_line_MHz": 1.73}, "O7": {"Vzz_1e21_V_per_m2": 13.7, "asymmetry": 0.1, "isotope": "17O", "quadrupole_coupling_size_MHz": 8.46, "highest_NQR_line_MHz": 2.53}}}, "structure": {"cell": {"a": 5.264, "b": 7.812, "c": 8.092, "alpha": 64.54, "beta": 72.8, "gamma": 85.85}, "sites": [["Y", "2i", 0.0814, 0.2517, 0.5181], ["Co", "1a", 0, 0, 0], ["Te", "2i", 0.5156, 0.2731, 0.8386], ["S", "2i", 0.233, 0.7548, 0.7488], ["O", "2i", 0.0928, 0.5944, 0.7552], ["O", "2i", 0.1298, 0.7748, 0.9291], ["O", "2i", 0.1795, 0.9254, 0.586], ["O", "2i", 0.2497, 0.5612, 0.3963], ["O", "2i", 0.2525, 0.9226, 0.169], ["O", "2i", 0.2762, 0.1942, 0.749], ["O", "2i", 0.479, 0.2712, 0.2864]], "relaxed_in": "r²SCAN+U (U = 2.3 eV on Co)", "starting_structure": "a calculated one from the Materials Cloud three-dimensional crystals database, as copied in the data set Massive Atomic Diversity"}, "ground_state": {"method": "r²SCAN+U", "program": "dft", "energy_above_hull_meV_per_atom": 0, "magnetic_order": "ferromagnetic", "kind_of_order_is_decided_in_this_method": false}, "notes_on_the_results": {"notes": ["By Löwdin's projections, Co's d orbitals hold 7.22 electrons, and dxy + dx²−y² − (dxz + dyz)/2 − dz² is +0.38, with z along the axis of Vzz. These counts move charge from anions to cations, so they compare only between sites with like neighbours, and to about 0.03 electron. A positive imbalance makes Vzz more positive, but uneven p orbitals, which aren't counted, often outweigh it.", "Where the asymmetry is near 1, Vzz's sign and axis say little.", "The remaining notes are on the crystal's structure and ground state.", "The magnetic order is undecided, since the lowest states are too close to rank with confidence.", "The gap depends on the order: in r²SCAN+U and on the same k-points, another state, with opposed spins and no net moment, has a gap that is 0.05 eV wider.", "The electrons with a U may settle in several states, and this is the lowest that a search found in this cell."]}, "run_times": {"this_property": ["r²SCAN+U single point with electric field gradients (21 atoms, 160 k-points, spin-polarised): 65 s on 16 vCPUs (AMD EPYC).", "r²SCAN+U single point (21 atoms, 160 k-points, spin-polarised): 52 s on 16 vCPUs (AMD EPYC).", "Together these used 31 vCPU-minutes."]}}